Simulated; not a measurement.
{"formula": "Na2WO4", "space_group": "Fd-3m", "property": "relaxed structure and ground state", "method": {"name": "r²SCAN+rVV10", "program": "dft", "spin_orbit_shift_from": {"band gap": "r²SCAN+rVV10+SOC", "formation energy": "r²SCAN+rVV10+SOC"}, "in_general": "The crystal is relaxed with density functional theory in a plane-wave PAW code, using r²SCAN+rVV10, with spin. That is r²SCAN, a meta-GGA functional, with the nonlocal rVV10 term for dispersion forces. DFT starts from a learned potential's guess (PET-MAD or PET-OMat) where that lies near the starting structure, and from the starting structure too where the guess goes far. A few collinear magnetic orders are tried wherever a moment survives, and the relaxation keeps the starting symmetry unless such an order lowers it. All this is at 0 K, for perfectly ordered crystals, without zero-point energy, spin–orbit coupling or a Hubbard U."}, "structure": {"origin_choice": 2, "cell": {"a": 9.035}, "sites": [["Na", "16c", 0, 0, 0], ["W", "8b", 0.375, 0.375, 0.375], ["O", "32e", 0.261, 0.261, 0.261]], "relaxed_in": "r²SCAN+rVV10", "starting_structure": "a measured one from the Crystallography Open Database", "before_relaxation": {"space_group": "Fd-3m", "origin_choice": 2, "cell": {"a": 9.13}, "sites": [["Na", "16c", 0, 0, 0], ["W", "8b", 0.375, 0.375, 0.375], ["O", "32e", 0.2622, 0.2622, 0.2622]]}}, "values": {"volume_Å3_per_atom": 13.17, "density_g_per_cm3": 5.29, "formation_energy_eV_per_atom": -2.357, "cohesive_energy_eV_per_atom": 5.51, "band_gap_eV": 5.71, "least_direct_gap_eV": 5.75, "formation_energy_with_spin_orbit_eV_per_atom": -2.35, "band_gap_with_spin_orbit_eV": 5.68, "magnetic_order": "none"}, "measured": ["Measured at 298 K: a = 9.130 Å (Fortes, Acta Crystallographica E, 2015; COD 2240656). The relaxed volume is 3.1% smaller. In the measured cell, the relaxed fractional coordinates put every atom within 0.02 Å of its measured place."], "notes_on_the_results": {"notes": ["Relaxed Na₂WO₄: space group Fd-3m, 14 atoms in the primitive cell, 13.17 Å³ per atom, 5.29 g/cm³", "Neighbours: Na has 6 O at 2.36 Å [NaO₆ octahedron, angles 85 to 95°]. W has 4 O at 1.78 Å [WO₄ tetrahedron]. O has 1 W at 1.78 Å and 3 Na at 2.36 Å. The shortest Na–Na distance is 3.19 Å, Na–W 3.75 Å and W–W 3.91 Å.", "Formation energy: −2.357 eV per atom, from bcc Na (space group Im-3m), bcc W (space group Im-3m) and O₂ molecules.", "Cohesive energy: 5.51 eV per atom, from free atoms. The elements' own are Na 1.13, W 8.40, O 2.85. The calculated values leave out spin–orbit coupling.", "Magnetism: no moments survive from a start with parallel spins.", "Band gap (r²SCAN+rVV10): 5.71 eV, indirect, from Γ to a point near k = (0.6, 0, 0). The least direct gap is 5.75 eV, at Γ. Here k is in the reciprocal axes of the conventional cell.", "Band gap in r²SCAN+rVV10, with spin–orbit coupling: 5.68 eV, against 5.71 eV without it. With it the least direct gap is 5.71 eV.", "In r²SCAN+rVV10 the coupling raises the formation energy by 0.007 eV per atom, to −2.350."]}, "run_times": {"this_calculation": ["r²SCAN+rVV10 single point, 3 runs (14 atoms): from 5 s (3×3×3 k-mesh) to 14 s (4×4×4 k-mesh, spin-polarised) on 4 vCPUs, summing to 28 s.", "r²SCAN+rVV10 relaxation (14 atoms, 4×4×4 k-mesh, 4 steps): 23 s on 4 vCPUs (AMD EPYC).", "r²SCAN+rVV10 single point with band energies, 2 runs (14 atoms, 4×4×4 k-mesh): 10 s (bands at 33 k-points) and 12 s (bands at 8 k-points) on 4 vCPUs.", "r²SCAN+rVV10+SOC single point with band energies (14 atoms, 3×3×3 k-mesh, bands at 10 k-points): 21 s on 16 vCPUs (Intel Xeon).", "Together these used 10 vCPU-minutes."]}}